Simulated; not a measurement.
{"subject": "A step of wet etching: the Ge–Si bond of Ge(OH)F₂–SiH₃, attacked in water by HF, with 3 further water molecules", "context": "The cluster is a free molecule that stands for one site of SiGe, with no lattice to hold it. The etchant is met in dilute HF. Clusters and etchants are crossed systematically, so this needn't be a workable etch, and one step's rate isn't a film's etch rate.", "cluster_smiles": "[OH][Ge:1]([F])([F])[SiH3:2]", "etchant_smiles": "[FH:3]", "numbered_atoms": "1 is the centre, 2 leaves it, and 3 or an atom like it attacks. Protons on N, O, S and halogens are free to move, so the names are of the starting forms.", "total_charge": 0, "method": {"search": "A learned potential (OrbMol-v2), with a correction for the solvent that we fitted to DFT, searched at random for the complexes, intermediates and saddles, with protons passing directly or by way of the other molecules. It kept only paths on which the named etchant breaks the named bond, though a water may bind the centre too, and which leave the cluster's other bonds whole. So an attack by another of the molecules, on another bond or on a capping group may be faster. Most of that search ran on a quicker network that we taught to copy the potential, which then refined the lowest. All structures are closed shells, so no path by way of radicals, or of the solid's own electrons and holes, was searched.", "structures_and_vibrations": "B3LYP-D4 in PySCF, in a C-PCM continuum of water with SMD's radii (but at least 2 Å for metals), then converged the lowest candidates, followed each saddle downhill to both its ends by relaxations in short steps, and gave the vibrations, by differences of its forces. Its basis is def2-SVP on H to F, and def2-TZVP on heavier atoms without the main groups' f functions, with diffuse functions on N, chalcogens and halogens. Every structure, vibration and energy here is from DFT or beyond. ", "energies": "Final energies are single points by PySCF, in the def2-TZVPD basis with density fitting, in SMD's continuum of water at 25 °C, with SMD18's radii for Br and I and at least 2 Å for each metal. Elements past Kr have def2's scalar-relativistic core potentials, and there is no other relativity, no spin–orbit coupling and no counterpoise correction. The second continuum is C-PCM, with 1.2 times the van der Waals radii (1.32 Å for H, and at least 2.4 Å for metals) and no surface tensions. The values in a vacuum are on the same structures. There most ions with two or more negative charges don't bind their last electrons, which only the basis holds in. CCSD(T) is a composite estimate of its basis limit in a vacuum, with ωB97M-V's solvation energy added: Hartree–Fock in quadruple zeta, MP2's correlation extrapolated from triple and quadruple zeta (both by PySCF), and Psi4's DLPNO-CCSD(T) less its local MP2 in triple zeta, with its normal cut-offs, but for a tight one on pairs and looser ones on triples. The bases are jun-cc-pV(n+d)Z for H, B to F and Al to Cl, cc-pwCVnZ for the d block, and aug-cc-pwCVnZ less its highest diffuse shell for the heavier p block, with core potentials from Cu on. The d block's outer cores and the heavier p block's d shells are correlated, and other cores are frozen. On 14 small reactions of ours, the local approximation was 0.014 eV (0.6% of their mean size) from canonical CCSD(T) on average, and at most 0.04 eV (3%), and bound every complex a little too weakly. ωB97M-V was repeated in def2-QZVPPD, as a check of the basis. Psi4 repeated ωB97M-V as a second code, with PCMSolver's IEF-PCM on the same spheres, in the median of five tilings. It began from PySCF's orbitals in a small basis, and took from PySCF SMD's surface tensions and any core potentials' integrals.", "charges_and_bond_orders": "Charges, Wiberg's bond orders (both in intrinsic atomic orbitals) and frontier levels are ωB97M-V's in SMD. Atoms are numbered by their lines in that point's own structure, and angles are in degrees.", "free_energies": "A free energy adds to each method's energy the zero-point and thermal terms of a rigid rotor and harmonic oscillator, with Grimme's free-rotor entropy for soft modes, at 1 mol/L. Each state is the lowest arrangement that was found for it, with no symmetry number or entropy of conformers, so values are for one bond. Changes of conformer and of hydrogen bonds, the moves of protons away from an intermediate's centre or within the reactants' and products' complexes, and a metal's uptake of water are all taken to be fast.", "barriers_and_rates": "The barrier is the largest rise in free energy along the path, from the separate reactants, their complex, or any intermediate that is reached before that rise's top. B3LYP-D4, with estimated thermal terms, judges which minima off the path are so reached. But where such a minimum seemed deep enough to raise the barrier, and its way in lay within about 30 kJ/mol of that top, ωB97M-V at 25 °C settles it for all methods. Every method's barrier is along the path that is lowest by ωB97M-V, which needn't be its own lowest. Rates are Eyring's, with no tunnelling or recrossing. The continuum is that of pure water at 25 °C at every temperature, which is a rough stand-in for a hot or concentrated bath, and its own entropy is counted in the energy. Bringing molecules together costs a gas's entropy here, so a barrier from the separate reactants probably grows too fast with temperature, by roughly 15 kJ/mol in 100 K, and these rates give no reliable activation energy."}, "known_errors": "These calculations missed their check against measurements, in every method. On 31 measured rates of molecules in water, ωB97M-V's barriers are 13 kJ/mol (17%) off on average, which is over a hundredfold in rate. It orders 49 of 53 clearly different pairs of molecules' rates rightly, but its differences are about as far off as the measured ones are large. Against 19 etch rates of Si, Ge and their compounds, each taken as one site's barrier, it's 27 kJ/mol (30%) off, and orders only 16 of 21 clear pairs rightly, so it doesn't predict selectivities. Its 22 activation energies are 30 kJ/mol (51%) too low on average. No molecule tested an oxidation, fluoride's attack on Si, or any bond of Si or Ge but Si–O, and nothing tested HfO₂, ZrO₂, a low-k film or any III–V compound but AlN. For bonds of Ge, ωB97M-V rightly makes SiGe slower than Si in TMAH, but with a barrier 40 kJ/mol (46%) too high. That of Ge in H₂O₂ is 57 (83%) too high, which wrongly makes it slower than Si there, though it really etches far faster. In our own tests, three new searches in place of the one, with an earlier and less thorough way of following them up, moved 102 barriers by 4 kJ/mol (6%) on average, 13 of them by over 10, and by at most 26. Converging and vibrating the structures again in a triple-zeta basis on every atom moved 21 smaller cases' barriers by 1.2 kJ/mol (1.4%) on average, and by at most 4. The forces leave out the grid's response. Adding it, on a finer grid, moved 34 structures' free energies by 0.3 kJ/mol on average (0.4% of a typical barrier), and by at most 3.", "separate_reactants": {"about": "The zero of every level is the cluster alone at 1 mol/L, and the etchant together with its waters at 1 mol/L, each in the continuum.", "cluster": {"centre": "Ge2", "centre's_charge": 1.45, "centre's_neighbours": [{"atoms": "Ge2–Si5", "group": "SiH₃, which leaves", "length_ang": 2.403, "bond_order": 0.9, "charge": 0.47}, {"atoms": "Ge2–O1", "group": "OH", "length_ang": 1.777, "bond_order": 0.81, "charge": -0.86, "hydrogen_bonds_accepted": 0, "angle_from_the_leaving_atom": 124}, {"atoms": "Ge2–F3", "group": "F", "length_ang": 1.781, "bond_order": 0.61, "charge": -0.59, "hydrogen_bonds_accepted": 0, "angle_from_the_leaving_atom": 113}, {"atoms": "Ge2–F4", "group": "F", "length_ang": 1.774, "bond_order": 0.63, "charge": -0.58, "hydrogen_bonds_accepted": 0, "angle_from_the_leaving_atom": 114}], "highest_filled_eV": -11.091, "lowest_empty_eV": 0.636, "imaginary_modes_counted_as_real_per_cm": ["46i"]}, "etchant_with_its_waters": {"molecules": "HF + 3 H₂O", "highest_filled_eV": -11.694}}, "mechanism": "associative: the centre takes a new group, and the bond breaks afterwards", "lowest_path_found": [{"point": "the reactants' complex", "molecules": "GeSiH₄OF₂ + HF + 3 H₂O", "free_energy_at_25_C_kJ_per_mol": {"ωB97M-V": 25.9, "PBE0-D3(BJ)": 21.4, "r²SCAN-D4": 20.1, "LC-ωPBE-D3(BJ)": 26.4, "ωB97M-V in C-PCM": 26.6}, "energy_without_thermal_terms_by_ωB97M-V_kJ_per_mol": -29.2, "centre": "Ge2", "centre's_charge": 1.43, "centre's_neighbours": [{"atoms": "Ge2–Si5", "group": "SiH₃, which leaves", "length_ang": 2.402, "bond_order": 0.9, "charge": 0.47}, {"atoms": "Ge2–O1", "group": "OH", "length_ang": 1.768, "bond_order": 0.82, "charge": -0.85, "hydrogen_bonds_accepted": 1, "angle_from_the_leaving_atom": 122}, {"atoms": "Ge2–F3", "group": "F", "length_ang": 1.795, "bond_order": 0.59, "charge": -0.57, "hydrogen_bonds_accepted": 1, "angle_from_the_leaving_atom": 111}, {"atoms": "Ge2–F4", "group": "F", "length_ang": 1.772, "bond_order": 0.64, "charge": -0.58, "hydrogen_bonds_accepted": 0, "angle_from_the_leaving_atom": 116}]}, {"point": "saddle 1", "what": "Between the two ends of its descents, Ge2–F6 forms and H18 moves from F6 to O9.", "unstable_mode_per_cm": "113i", "that_mode_mostly_changes": ["Ge2–F6", "O9–H18", "F6–H18"], "free_energy_at_25_C_kJ_per_mol": {"ωB97M-V": 22.0, "PBE0-D3(BJ)": 23.7, "r²SCAN-D4": 15.7, "LC-ωPBE-D3(BJ)": 24.0, "ωB97M-V in C-PCM": 20.6}, "energy_without_thermal_terms_by_ωB97M-V_kJ_per_mol": -31.1, "note": "By ωB97M-V, with the thermal terms, it lies under a neighbouring minimum, and so is no barrier from that side.", "centre": "Ge2", "centre's_charge": 1.41, "centre's_neighbours": [{"atoms": "Ge2–Si5", "group": "SiH₃, which leaves", "length_ang": 2.391, "bond_order": 0.9, "charge": 0.48}, {"atoms": "Ge2–O1", "group": "OH", "length_ang": 1.792, "bond_order": 0.76, "charge": -0.83, "hydrogen_bonds_accepted": 1, "angle_from_the_leaving_atom": 127}, {"atoms": "Ge2–F3", "group": "F", "length_ang": 1.781, "bond_order": 0.61, "charge": -0.58, "hydrogen_bonds_accepted": 0, "angle_from_the_leaving_atom": 116}, {"atoms": "Ge2–F4", "group": "F", "length_ang": 1.798, "bond_order": 0.58, "charge": -0.61, "hydrogen_bonds_accepted": 0, "angle_from_the_leaving_atom": 109}, {"atoms": "Ge2–F6", "group": "F", "length_ang": 2.441, "bond_order": 0.14, "charge": -0.59, "hydrogen_bonds_accepted": 1, "angle_from_the_leaving_atom": 77}], "other_changing_bonds": [{"atoms": "F6–H18", "length_ang": 1.137, "bond_order": 0.41}, {"atoms": "O9–H18", "length_ang": 1.211, "bond_order": 0.41}]}, {"point": "intermediate 1", "what": "an adduct", "molecules": "GeSiH₄OF₃⁻ + H₃O⁺ + 2 H₂O", "free_energy_at_25_C_kJ_per_mol": {"ωB97M-V": 18.5, "PBE0-D3(BJ)": 19.8, "r²SCAN-D4": 8.6, "LC-ωPBE-D3(BJ)": 22.3, "ωB97M-V in C-PCM": 24.0}, "energy_without_thermal_terms_by_ωB97M-V_kJ_per_mol": -49.8, "centre": "Ge2", "centre's_charge": 1.42, "centre's_neighbours": [{"atoms": "Ge2–Si5", "group": "SiH₃, which leaves", "length_ang": 2.391, "bond_order": 0.91, "charge": 0.44}, {"atoms": "Ge2–O1", "group": "OH", "length_ang": 1.826, "bond_order": 0.7, "charge": -0.81, "hydrogen_bonds_accepted": 1, "angle_from_the_leaving_atom": 129}, {"atoms": "Ge2–F3", "group": "F", "length_ang": 1.875, "bond_order": 0.48, "charge": -0.66, "hydrogen_bonds_accepted": 0, "angle_from_the_leaving_atom": 98}, {"atoms": "Ge2–F4", "group": "F", "length_ang": 1.812, "bond_order": 0.56, "charge": -0.57, "hydrogen_bonds_accepted": 1, "angle_from_the_leaving_atom": 121}, {"atoms": "Ge2–F6", "group": "F", "length_ang": 1.923, "bond_order": 0.42, "charge": -0.63, "hydrogen_bonds_accepted": 1, "angle_from_the_leaving_atom": 89}]}, {"point": "saddle 2", "what": "Between the two ends of its descents, Ge2–Si5 breaks and H17 moves from O8 to Si5.", "unstable_mode_per_cm": "1212i", "that_mode_mostly_changes": ["O8–H17", "Si5–H17"], "free_energy_at_25_C_kJ_per_mol": {"ωB97M-V": 193.7, "PBE0-D3(BJ)": 188.4, "r²SCAN-D4": 165.4, "LC-ωPBE-D3(BJ)": 194.6, "ωB97M-V in C-PCM": 194.5}, "energy_without_thermal_terms_by_ωB97M-V_kJ_per_mol": 142.8, "centre": "Ge2", "centre's_charge": 1.65, "centre's_neighbours": [{"atoms": "Ge2–Si5", "group": "SiH₄, which leaves", "length_ang": 2.637, "bond_order": 0.41, "charge": 0.56}, {"atoms": "Ge2–O1", "group": "OH", "length_ang": 1.764, "bond_order": 0.81, "charge": -0.87, "hydrogen_bonds_accepted": 0, "angle_from_the_leaving_atom": 141}, {"atoms": "Ge2–F3", "group": "F", "length_ang": 1.828, "bond_order": 0.51, "charge": -0.62, "hydrogen_bonds_accepted": 0, "angle_from_the_leaving_atom": 83}, {"atoms": "Ge2–F4", "group": "F", "length_ang": 1.78, "bond_order": 0.6, "charge": -0.58, "hydrogen_bonds_accepted": 0, "angle_from_the_leaving_atom": 107}, {"atoms": "Ge2–F6", "group": "F", "length_ang": 1.835, "bond_order": 0.51, "charge": -0.62, "hydrogen_bonds_accepted": 0, "angle_from_the_leaving_atom": 83}], "other_changing_bonds": [{"atoms": "Si5–H17", "length_ang": 1.755, "bond_order": 0.44}, {"atoms": "O8–H17", "length_ang": 1.434, "bond_order": 0.21}]}, {"point": "the products' complex", "molecules": "GeH₂O₂F₃⁻ + SiH₄ + H₃O⁺ + H₂O", "free_energy_at_25_C_kJ_per_mol": {"ωB97M-V": 3.2, "PBE0-D3(BJ)": 16.9, "r²SCAN-D4": -4.7, "LC-ωPBE-D3(BJ)": 6.4, "ωB97M-V in C-PCM": 14.6}, "energy_without_thermal_terms_by_ωB97M-V_kJ_per_mol": -54.2, "centre": "Ge2", "centre's_charge": 1.87, "centre's_neighbours": [{"atoms": "Ge2–Si5", "group": "SiH₄, which leaves", "length_ang": 4.481, "bond_order": 0, "charge": 0.57}, {"atoms": "Ge2–O1", "group": "OH", "length_ang": 1.814, "bond_order": 0.67, "charge": -0.81, "hydrogen_bonds_accepted": 1}, {"atoms": "Ge2–F3", "group": "F", "length_ang": 1.778, "bond_order": 0.61, "charge": -0.58, "hydrogen_bonds_accepted": 0}, {"atoms": "Ge2–F4", "group": "F", "length_ang": 1.818, "bond_order": 0.53, "charge": -0.63, "hydrogen_bonds_accepted": 0}, {"atoms": "Ge2–F6", "group": "F", "length_ang": 1.834, "bond_order": 0.52, "charge": -0.63, "hydrogen_bonds_accepted": 0}, {"atoms": "Ge2–O9", "group": "OH", "length_ang": 1.799, "bond_order": 0.71, "charge": -0.84, "hydrogen_bonds_accepted": 1}]}], "barrier": {"at_25_C_kJ_per_mol": {"ωB97M-V": 193.7, "PBE0-D3(BJ)": 188.4, "r²SCAN-D4": 165.4, "LC-ωPBE-D3(BJ)": 194.6, "ωB97M-V in C-PCM": 194.5}, "range_over_the_methods_kJ_per_mol": 29.2, "that_range_as_percent_of_ωB97M-V's_barrier": 15, "by_ωB97M-V_it_runs": "from the separate reactants to saddle 2", "its_parts_by_ωB97M-V_kJ_per_mol": {"energy_in_a_vacuum": 155.1, "the_continuum": -12.3, "zero_point_energy": -1.7, "thermal_enthalpy": -0.1, "minus_T_times_entropy": 52.7}, "the_same_rise_by_the_structures'_B3LYP-D4_kJ_per_mol": 203.4, "the_same_rise_in_repeats_kJ_per_mol": {"ωB97M-V/def2-QZVPPD": 197.2, "ωB97M-V by Psi4": 193.9}}, "rates": [{"celsius": 25, "barrier_by_ωB97M-V_kJ_per_mol": 193.7, "log10_of_the_rate_per_second_with_1_mol_per_L_of_etchant": {"ωB97M-V": -21.1, "PBE0-D3(BJ)": -20.2, "r²SCAN-D4": -16.2, "LC-ωPBE-D3(BJ)": -21.3, "ωB97M-V in C-PCM": -21.3}, "log10_of_the_dilute_rate_constant_from_the_separate_reactants_by_ωB97M-V_L_per_mol_s": -21.1}, {"celsius": 80, "barrier_by_ωB97M-V_kJ_per_mol": 203.6, "log10_of_the_rate_per_second_with_1_mol_per_L_of_etchant": {"ωB97M-V": -17.2, "PBE0-D3(BJ)": -16.5, "r²SCAN-D4": -13.1, "LC-ωPBE-D3(BJ)": -17.4, "ωB97M-V in C-PCM": -17.4}}], "another_path": {"mechanism": "associative: the centre takes a new group, and the bond breaks afterwards", "points": ["the reactants' complex", {"point": "saddle 3", "what": "Between the two ends of its descents, Ge2–F6 forms, H15 moves from O9 to O1 and H20 moves from F6 to O9.", "unstable_mode_per_cm": "157i", "that_mode_mostly_changes": ["F6–H20", "Ge2–F6", "O9–H20", "O1–H15"], "free_energy_at_25_C_kJ_per_mol": {"ωB97M-V": 43.4, "PBE0-D3(BJ)": 46.0, "r²SCAN-D4": 35.4, "LC-ωPBE-D3(BJ)": 47.3, "ωB97M-V in C-PCM": 44.7}, "energy_without_thermal_terms_by_ωB97M-V_kJ_per_mol": -12.9, "centre": "Ge2", "centre's_charge": 1.39, "centre's_neighbours": [{"atoms": "Ge2–Si5", "group": "SiH₃, which leaves", "length_ang": 2.385, "bond_order": 0.92, "charge": 0.48}, {"atoms": "Ge2–O1", "group": "OH", "length_ang": 1.793, "bond_order": 0.78, "charge": -0.84, "hydrogen_bonds_accepted": 1, "angle_from_the_leaving_atom": 125}, {"atoms": "Ge2–F3", "group": "F", "length_ang": 1.85, "bond_order": 0.51, "charge": -0.6, "hydrogen_bonds_accepted": 1, "angle_from_the_leaving_atom": 102}, {"atoms": "Ge2–F4", "group": "F", "length_ang": 1.782, "bond_order": 0.61, "charge": -0.58, "hydrogen_bonds_accepted": 0, "angle_from_the_leaving_atom": 123}, {"atoms": "Ge2–F6", "group": "F", "length_ang": 2.234, "bond_order": 0.23, "charge": -0.61, "hydrogen_bonds_accepted": 1, "angle_from_the_leaving_atom": 79}], "other_changing_bonds": [{"atoms": "O1–H15", "length_ang": 1.613, "bond_order": 0.15}, {"atoms": "F6–H20", "length_ang": 1.256, "bond_order": 0.31}, {"atoms": "O9–H20", "length_ang": 1.117, "bond_order": 0.51}]}, {"point": "intermediate 2", "what": "an adduct", "molecules": "GeSiH₅OF₃ + 3 H₂O", "free_energy_at_25_C_kJ_per_mol": {"ωB97M-V": 7.6, "PBE0-D3(BJ)": 13.2, "r²SCAN-D4": 5.8, "LC-ωPBE-D3(BJ)": 11.9, "ωB97M-V in C-PCM": 8.2}, "energy_without_thermal_terms_by_ωB97M-V_kJ_per_mol": -45.3, "centre": "Ge2", "centre's_charge": 1.44, "centre's_neighbours": [{"atoms": "Ge2–Si5", "group": "SiH₃, which leaves", "length_ang": 2.398, "bond_order": 0.91, "charge": 0.44}, {"atoms": "Ge2–O1", "group": "OH₂", "length_ang": 2.061, "bond_order": 0.39, "charge": -0.72, "hydrogen_bonds_accepted": 0, "angle_from_the_leaving_atom": 94}, {"atoms": "Ge2–F3", "group": "F", "length_ang": 1.849, "bond_order": 0.52, "charge": -0.64, "hydrogen_bonds_accepted": 0, "angle_from_the_leaving_atom": 95}, {"atoms": "Ge2–F4", "group": "F", "length_ang": 1.78, "bond_order": 0.61, "charge": -0.58, "hydrogen_bonds_accepted": 0, "angle_from_the_leaving_atom": 129}, {"atoms": "Ge2–F6", "group": "F", "length_ang": 1.799, "bond_order": 0.58, "charge": -0.57, "hydrogen_bonds_accepted": 1, "angle_from_the_leaving_atom": 123}], "imaginary_modes_counted_as_real_per_cm": ["3i"]}, {"point": "saddle 4", "what": "Between the two ends of its descents, Ge2–Si5 breaks, H16 moves from O1 to O9 and H18 moves from O9 to Si5.", "unstable_mode_per_cm": "1245i", "that_mode_mostly_changes": ["O9–H18", "Si5–H18"], "free_energy_at_25_C_kJ_per_mol": {"ωB97M-V": 197.1, "PBE0-D3(BJ)": 191.6, "r²SCAN-D4": 168.7, "LC-ωPBE-D3(BJ)": 198.1, "ωB97M-V in C-PCM": 200.1}, "energy_without_thermal_terms_by_ωB97M-V_kJ_per_mol": 145.3, "centre": "Ge2", "centre's_charge": 1.64, "centre's_neighbours": [{"atoms": "Ge2–Si5", "group": "SiH₄, which leaves", "length_ang": 2.632, "bond_order": 0.41, "charge": 0.54}, {"atoms": "Ge2–O1", "group": "OH", "length_ang": 1.761, "bond_order": 0.82, "charge": -0.88, "hydrogen_bonds_accepted": 0, "angle_from_the_leaving_atom": 140}, {"atoms": "Ge2–F3", "group": "F", "length_ang": 1.831, "bond_order": 0.51, "charge": -0.62, "hydrogen_bonds_accepted": 0, "angle_from_the_leaving_atom": 81}, {"atoms": "Ge2–F4", "group": "F", "length_ang": 1.835, "bond_order": 0.51, "charge": -0.62, "hydrogen_bonds_accepted": 0, "angle_from_the_leaving_atom": 85}, {"atoms": "Ge2–F6", "group": "F", "length_ang": 1.781, "bond_order": 0.6, "charge": -0.58, "hydrogen_bonds_accepted": 0, "angle_from_the_leaving_atom": 108}], "other_changing_bonds": [{"atoms": "Si5–H18", "length_ang": 1.766, "bond_order": 0.44}, {"atoms": "O9–H18", "length_ang": 1.42, "bond_order": 0.22}]}, "the products' complex"], "barrier_at_25_C_kJ_per_mol": {"ωB97M-V": 197.1, "PBE0-D3(BJ)": 191.6, "r²SCAN-D4": 168.7, "LC-ωPBE-D3(BJ)": 198.1, "ωB97M-V in C-PCM": 200.1}}, "net_reaction": {"about": "That bond's reaction with the neutral reagent, between separate molecules in the continuum with no explicit water, each at 1 mol/L but for water, which is pure. Against eight measured equilibria, ωB97M-V's net reactions are 28 kJ/mol (109%) too favourable for the four in which HF replaces a borate's OH, and 6 (47%) off on average for the rest. Against the NBS tables (Wagman et al., J. Phys. Chem. Ref. Data 11, Suppl. 2, 1982), ωB97M-V in SMD hydrates a lone HF 14 kJ/mol (43%) too weakly, and a water 4 kJ/mol (16%) too strongly, which by itself makes the side with HF too high.", "smiles": "F + [OH][Ge]([F])([F])[SiH3] >> [OH][Ge]([F])([F])[F] + [SiH4]", "free_energy_at_25_C_kJ_per_mol": {"ωB97M-V": -13.9, "PBE0-D3(BJ)": -1.9, "r²SCAN-D4": -16.9, "LC-ωPBE-D3(BJ)": -9.3, "CCSD(T)": -9.1, "ωB97M-V in C-PCM": -11.9}, "energy_without_thermal_terms_by_ωB97M-V_kJ_per_mol": -7.0}, "other_saddles_or_held_points": {"about": "These are the structures' own B3LYP-D4 energies, with no thermal terms, above the reactants' complex. None is on the paths above.", "list": [{"between": ["intermediate 2", "an adduct"], "is_a_saddle": true, "energy_kJ_per_mol": 34.6, "changing_bonds_ang": ["Ge–O 2.71"]}, {"between": ["the products' complex", "an adduct"], "is_a_saddle": true, "energy_kJ_per_mol": 206.4, "changing_bonds_ang": ["Ge–Si 2.78", "Si–H 1.80", "O–H 1.31"]}]}, "starts_in_the_search": 7986, "series": ["Ge–SiH₃, with OH or F on the centre, in which what changes is the number of F groups on the centre", "Ge(OH)F₂–SiH₃ with each etchant"], "structures_ang": {"the separate cluster": ["O -1.035 1.188 -1.608", "Ge 0.016 -0.058 -0.899", "F -0.536 -1.577 -1.648", "F 1.486 0.200 -1.857", "Si 0.407 -0.277 1.462", "H -1.753 1.467 -1.014", "H 0.933 1.030 1.906", "H -0.906 -0.601 2.056", "H 1.389 -1.372 1.602"], "the reactants' complex": ["O 1.100 0.133 0.986", "Ge 0.017 1.526 0.859", "F -1.637 0.853 1.042", "F 0.183 2.245 2.470", "Si 0.120 3.067 -0.980", "F -0.791 -2.006 -1.887", "O -1.857 -1.852 0.256", "O 1.644 -0.859 -1.420", "O 0.074 -2.192 2.089", "H 0.529 -1.370 1.791", "H -0.128 2.247 -2.184", "H 1.480 3.644 -0.950", "H -0.938 4.068 -0.736", "H -1.262 -1.939 -0.962", "H -1.174 -2.106 0.939", "H 1.807 -0.157 -2.069", "H 1.347 -0.226 0.080", "H 0.791 -1.265 -1.688", "H -2.015 -0.905 0.437", "H 0.710 -2.907 1.929"], "saddle 1": ["O 1.472 -1.010 -0.429", "Ge 0.015 -1.590 0.438", "F -0.534 -0.235 1.455", "F 0.915 -2.443 1.740", "Si -1.694 -3.034 -0.404", "F -1.021 -0.261 -1.329", "O 2.655 1.196 0.802", "O 0.653 2.999 0.471", "O -1.344 2.018 -0.865", "H -2.126 2.126 -0.299", "H -2.977 -2.343 -0.159", "H -1.417 -3.232 -1.841", "H -1.604 -4.303 0.351", "H 1.210 -0.608 -1.275", "H 2.291 0.369 0.411", "H 2.794 0.989 1.739", "H 1.402 2.357 0.600", "H -1.181 0.839 -1.091", "H -0.555 2.396 -0.344", "H 1.044 3.769 0.030"], "intermediate 1": ["O 0.695 1.331 0.512", "Ge 1.322 -0.195 -0.271", "F 2.669 -0.293 1.030", "F 0.538 -1.632 0.505", "Si 2.721 -0.430 -2.195", "F -0.215 -0.115 -1.424", "O -1.701 1.117 1.440", "O -2.710 0.541 -0.831", "O -1.339 -1.205 2.483", "H 1.310 1.610 1.212", "H 4.140 -0.540 -1.789", "H 2.279 -1.654 -2.905", "H 2.505 0.767 -3.041", "H -1.822 0.292 -1.189", "H -0.744 1.280 1.114", "H -1.649 0.209 1.914", "H -3.006 1.298 -1.361", "H -2.224 0.947 0.568", "H -2.091 -1.813 2.397", "H -0.676 -1.516 1.830"], "saddle 2": ["O -1.393 -0.797 1.128", "Ge -1.370 -0.575 -0.621", "F -2.886 0.444 -0.672", "F -2.218 -1.881 -1.484", "Si -0.557 1.142 -2.450", "F 0.238 -1.380 -0.988", "O 2.112 0.528 1.459", "O 0.284 1.938 0.227", "O 0.927 -1.872 2.150", "H -0.570 -1.227 1.467", "H 0.893 1.198 -2.715", "H -1.243 2.448 -2.478", "H -1.237 0.141 -3.305", "H 1.261 -2.671 1.711", "H 1.757 -0.359 1.704", "H -0.378 2.199 0.891", "H -0.381 1.075 -0.706", "H 0.980 1.384 0.713", "H 0.920 -2.086 3.097", "H 2.861 0.351 0.869"], "the products' complex": ["O 0.045 0.448 1.882", "Ge 1.701 0.434 1.143", "F 3.085 0.946 2.135", "F 1.919 -1.264 1.754", "Si -1.652 1.520 -1.624", "F 1.508 2.170 0.585", "O -0.008 -1.950 -1.096", "O -1.409 -1.408 0.880", "O 1.963 -0.151 -0.538", "H -0.388 1.306 1.732", "H -2.451 0.311 -1.938", "H -1.715 1.792 -0.168", "H -2.207 2.682 -2.363", "H -1.474 -2.163 1.492", "H 0.772 -1.346 -0.983", "H 0.351 -2.852 -1.077", "H -0.821 -1.704 0.031", "H -0.874 -0.665 1.351", "H -0.243 1.305 -2.032", "H 1.900 0.588 -1.166"], "saddle 3": ["O 0.703 -0.768 0.078", "Ge -0.692 0.210 -0.480", "F 0.282 1.651 -1.109", "F -1.289 1.156 0.907", "Si -2.069 -0.333 -2.349", "F -1.984 -1.390 0.393", "O 2.589 0.572 1.401", "O 1.919 3.083 0.536", "O -0.310 -2.837 1.177", "H 1.406 -0.240 0.565", "H -3.466 -0.079 -1.936", "H -1.676 0.532 -3.483", "H -1.828 -1.760 -2.651", "H 2.449 0.480 2.356", "H 0.356 -2.169 0.798", "H 2.401 1.524 1.201", "H 1.399 3.605 1.166", "H 1.260 2.697 -0.079", "H -0.231 -3.660 0.663", "H -1.217 -2.275 0.845"], "intermediate 2": ["O -0.397 -0.480 -1.118", "Ge 0.496 -1.325 0.536", "F 1.508 -2.159 1.838", "F 0.862 -2.650 -0.595", "Si -1.428 -1.034 1.937", "F 1.783 -0.081 0.348", "O 1.081 -0.450 -3.329", "O 0.807 2.449 1.141", "O -1.232 1.963 -0.613", "H -2.091 1.946 -0.164", "H -2.538 -0.468 1.143", "H -0.995 -0.113 3.012", "H -1.756 -2.373 2.473", "H 1.233 -1.354 -3.649", "H 0.169 -0.463 -1.946", "H 1.970 -0.099 -3.159", "H 1.282 1.617 0.956", "H -0.739 0.458 -0.967", "H -0.576 2.225 0.080", "H 0.560 2.390 2.077"], "saddle 4": ["O 2.162 -0.030 0.014", "Ge 1.029 -1.379 0.019", "F 1.677 -2.134 -1.517", "F -0.022 -0.894 1.444", "Si -1.246 -2.090 -1.096", "F 1.635 -2.769 0.953", "O -1.127 2.186 0.727", "O 1.518 2.060 1.596", "O -0.685 0.760 -1.488", "H -1.751 1.725 1.311", "H -2.489 -1.532 -0.530", "H -0.869 -3.359 -0.430", "H -1.239 -2.210 -2.566", "H 1.551 1.861 2.544", "H -1.516 3.064 0.581", "H 0.125 1.102 -1.907", "H 0.563 2.169 1.390", "H -0.389 -0.548 -1.021", "H 1.917 0.696 0.651", "H -0.845 1.322 -0.674"]}, "run_times": ["search by a learned potential (OrbMol-v2) plus a model of solvation, 2 runs (11 to 20 atoms): 238 to 1,393 s each on 16 vCPUs (AMD EPYC).", "convergence of saddles, with the descents to their ends, by B3LYP-D4 in C-PCM water, in PySCF, 6 runs (20 atoms): 302 to 831 s each on 8 vCPUs (AMD EPYC, Intel Xeon).", "relaxation of the lowest candidates by B3LYP-D4 in C-PCM water, in PySCF, 5 runs (20 atoms): 223 to 337 s each on 8 vCPUs (AMD EPYC, Intel Xeon).", "vibrations by B3LYP-D4 in C-PCM water, in PySCF, 8 runs (20 atoms): 315 to 521 s each on 16 vCPUs (AMD EPYC, Intel Xeon).", "def2-TZVPD single points in PySCF, in four functionals in SMD water, and in ωB97M-V also in C-PCM and a vacuum, 15 runs (2 to 20 atoms): 11 to 583 s each on 4 vCPUs (AMD EPYC, Intel Xeon).", "search by a learned potential (OrbMol-v2) plus a model of solvation, 4 runs (2 to 9 atoms): 11 to 177 s each on 4 vCPUs (AMD EPYC).", "relaxation of the lowest candidates by B3LYP-D4 in C-PCM water, in PySCF, 5 runs (2 to 11 atoms): 12 to 117 s each on 4 vCPUs (AMD EPYC).", "vibrations by B3LYP-D4 in C-PCM water, in PySCF, 5 runs (2 to 11 atoms): 7 to 134 s each on 4 vCPUs (AMD EPYC, Intel Xeon).", "ωB97M-V/def2-QZVPPD single point in SMD water, in PySCF, 8 runs (20 atoms): 184 to 296 s each on 8 vCPUs (AMD EPYC, Intel Xeon).", "ωB97M-V/def2-QZVPPD single point in SMD water, in PySCF, 2 runs (9 to 11 atoms): 45 to 78 s each on 4 vCPUs (Intel Xeon)."]}